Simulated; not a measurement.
{"formula": "Ag3TcBr6Cl2", "space_group": "C2/m", "property": "electric field gradients and quadrupole couplings", "method": {"name": "r²SCAN+rVV10", "program": "dft", "known_error": "In our tests on 74 crystals, none a known magnet or with a U, 83 quadrupole couplings lay typically 10% from the measured ones, but small ones can be far off, and in four salts with nearly degenerate d orbitals Fe's Mössbauer splittings were mostly 1.6 to 3 times too large."}, "notes": ["The gradients are for atoms at rest. Vzz is the tensor's principal value of largest size. A coupling is the size of eQVzz/h, for the isotope's tabulated quadrupole moment Q (Stone, IAEA, INDC(NDS)-0833, 2021). A site's number counts its element's sites in the structure's order.", "The gradients are those of the magnetic state, whose order, uneven filling of the orbitals or slight distortion can give a site a gradient or an asymmetry that the structure's symmetry forbids. Where it makes a site's atoms differ, the largest is given. An NQR line leaves out the hyperfine field of that order, which would split it.", "The remaining notes are on the crystal's structure and ground state.", "Without a U, r²SCAN+rVV10 can turn an insulating oxide or halide with moments into a metal.", "r²SCAN+rVV10 can give a metal moments that are too large, or that the real one lacks, and can choose the wrong order."], "caution": "Some of these results are doubtful; see the notes after them.", "values": {"sites": {"Ag1": {"Vzz_1e21_V_per_m2": -5.17, "asymmetry": 0.67}, "Ag2": {"Vzz_1e21_V_per_m2": -2.45, "asymmetry": 0.33}, "Tc": {"Vzz_1e21_V_per_m2": -0.17, "asymmetry": 0.28, "isotope": "99Tc", "quadrupole_coupling_size_MHz": 0.519, "highest_NQR_line_MHz": 0.086}, "Br1": {"Vzz_1e21_V_per_m2": 23.5, "asymmetry": 0.12, "isotope": "79Br", "quadrupole_coupling_size_MHz": 176, "highest_NQR_line_MHz": 88.1}, "Br2": {"Vzz_1e21_V_per_m2": -28.9, "asymmetry": 0.94, "isotope": "79Br", "quadrupole_coupling_size_MHz": 216, "highest_NQR_line_MHz": 123}, "Cl": {"Vzz_1e21_V_per_m2": -14.3, "asymmetry": 0.66, "Vzz_axis": "at 81° to its shortest bond (to Ag)", "isotope": "35Cl", "quadrupole_coupling_size_MHz": 28.3, "highest_NQR_line_MHz": 15.1}}}, "structure": {"cell": {"a": 13.967, "b": 7.443, "c": 6.186, "beta": 102.06}, "sites": [["Ag", "2a", 0, 0, 0], ["Ag", "4f", 0.25, 0.25, 0.5], ["Tc", "2d", 0, 0.5, 0.5], ["Br", "4i", 0.3805, 0, 0.7503], ["Br", "8j", 0.0952, 0.2576, 0.7382], ["Cl", "4i", 0.164, 0, 0.2547]], "relaxed_in": "r²SCAN+rVV10", "starting_structure": "a calculated one from the Alexandria database"}, "ground_state": {"method": "r²SCAN+rVV10", "program": "dft", "energy_above_hull_meV_per_atom": 40, "magnetic_order": "antiferromagnetic"}, "notes_on_the_results": {"notes": ["By Löwdin's projections, Cl's p orbital along the axis of Vzz holds 1.98 electrons, and the two across it 1.77 each on average. These counts move charge from anions to cations, so they compare only between sites with like neighbours, and to about 0.03 electron. In our tests such counts followed large changes of a gradient, but not always those of about 10%.", "At Ag1, Ag2, Tc, Br1 and Br2, a coarser mesh of k-points may change the gradient by up to a quarter, or by 0.04 × 10²¹ V/m² where it is small.", "Where the asymmetry is near 1, Vzz's sign and axis say little.", "The remaining notes are on the crystal's structure and ground state.", "The ground state's Fermi level lies about 0.3 eV below a gap of about 0.7 eV, with 2 holes between them for every 24 atoms."]}, "run_times": {"this_property": ["r²SCAN+rVV10 single point with electric field gradients, 2 runs (24 atoms, spin-polarised): 1.8 min (160 k-points) and 2.0 min (300 k-points) on 16 vCPUs (Intel Xeon).", "r²SCAN+rVV10 single point (24 atoms, 160 k-points, spin-polarised): 66 s on 16 vCPUs (AMD EPYC).", "Together these used 78 vCPU-minutes."]}}